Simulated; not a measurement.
{"material": "AuPb₂ on Si(111)", "family": "metallic compounds on silicon and germanium", "design": {"semiconductor": "Si", "face": "(111)", "contact": "AuPb2"}, "name": "AuPb₂ on Si(111)", "semiconductor": "Si", "semiconductor_face": "(111)", "contact": "AuPb2", "contact_structure": "relaxed from COD 9009123", "contact_space_group": "I4/mcm", "spin": "none, so any magnetic order is left out", "terminating_element": null, "segregated_element": null, "method": "Periodic cells of alternating semiconductor and contact, each with two interfaces and its own orientation of the contact, which takes the strain. The learned potential PET-MAD chose each cell's endings and arrangement. Our DFT code then relaxed all but the semiconductor's middle in r²SCAN (PAW, 480 eV). That build's own runs of the bulk crystals set its energies and levels against tables of the crystals' lattices, energies of formation and HSE06 band edges. Those tables and the comparison with measurements were made beforehand, with older builds of our DFT code. The potential searched cell 4 twice, on slabs with 6 and with 12 Å of the contact, and the first structure was kept unless the second was over 0.02 J/m² lower by that potential. A barrier joins r²SCAN's Fermi level to the bulk's HSE06 band edges through the electrostatic potential in that middle, with spin–orbit coupling in the valence edge. It and the interface energy are means of the cell's two interfaces. The interface energy is against the bulk semiconductor and the strained contact, whose strain energy is the learned potential's, at the chemical potentials given, which are in the middle of any range that is left free, and against the pure element for any added atoms. That with no reservoir has each cell at the potentials that favour it least, of those that the two crystals allow. A relaxation has settled once its forces are under 0.12 eV/Å and the next step promises under 0.03 eV, or once they are under 0.35 eV/Å and two steps have gained under 0.03 eV.", "check_against_measurements": {"summary": "This method failed its comparison with measurements on such contacts. Against published barriers of 12 compound contacts on Si and Ge, half of them sputtered nitrides and most with one reading, it was 0.30 eV off (root mean square). The difference between two contacts was 0.36 eV off, which is worse than the 0.26 eV of predicting none, and had the right sign in only 7 of 18 pairs that differ by 0.2 eV or more. Three of the nitrides, including the worst miss, had an amorphous layer at the interface, which the calculation lacks, but it fails without them too. SiGe and interface energies are unchecked. So these values are this method's, and aren't known to be a real contact's.", "properties": {}}, "notes": ["every interface is clean and at 0 K; the search lets the outer 3 to 4 Å of each crystal mix, which for a reactive metal can take up most or all of the contact, as that may be only 11 Å thick", "the search is short and can miss the lowest arrangement, and the barriers have no image lowering or band bending", "the k-mesh is shifted to leave out the zone's centre, so states at a band's very edge aren't sampled; a negative barrier means that the Fermi level lies in the band, and its size is rough", "VASP supplied the band edges' small steps from the k-mesh to the true extrema, and the spin–orbit shift"], "electron_barrier_eV": 0.77, "hole_barrier_eV": 0.34, "hse06_band_gap_eV": 1.12, "interface_energy_J_per_m2": 0.61, "interface_energy_with_no_reservoir_J_per_m2": 0.65, "values_are": "means over the cells", "cells_without_a_result": 0, "barrier_standard_error_eV": 0.07, "barrier_standard_error_is": "from the 0.14 eV by which such a contact's cells usually scatter", "chemical_potentials_against_the_elements_eV": {"Si": 0.0, "Au": -0.12, "Pb": -0.06}, "cells": [{"contact_face": "(110)", "contact_strains_percent": [2.1, -2.6], "area_angstrom2": 89.7, "formula": "Au24Pb36Si112", "electron_barrier_eV": 0.77, "hole_barrier_eV": 0.35, "interface_energy_J_per_m2": 0.57, "k_mesh": [4, 4, 1], "largest_force_eV_per_angstrom": 0.071, "relaxation_settled": true, "thickest_mixed_layer_angstrom": 0.0, "contact_atoms": 60, "contact_atoms_over_3.6_angstrom_from_the_semiconductors": 46, "structure_from_the_learned_potential": {"lattice_angstrom": [[-1.923, 9.993, 0.0], [-7.693, -6.662, 0.0], [-1.958, 1.111, 43.005]], "species": ["Pb", "Pb", "Pb", "Pb", "Pb", "Pb", "Pb", "Pb", "Pb", "Au", "Au", "Au", "Au", "Au", "Au", "Si", "Si", "Si", "Si", "Si", "Si", "Si", "Si", "Si", "Si", "Si", "Si", "Si", "Si", "Si", "Si", "Si", "Si", "Si", "Si", "Si", "Si", "Si", "Si", "Si", "Si", "Si", "Si", "Si", "Si", "Si", "Si", "Si", "Si", "Si", "Si", "Si", "Si", "Si", "Si", "Si", "Si", "Si", "Si", "Si", "Si", "Si", "Si", "Si", "Si", "Si", "Si", "Si", "Si", "Si", "Si", "Si", "Si", "Si", "Si", "Si", "Si", "Si", "Si", "Si", "Si", "Si", "Si", "Si", "Si", "Si", "Si", "Si", "Si", "Si", "Si", "Si", "Si", "Si", "Si", "Si", "Si", "Si", "Si", "Si", "Si", "Si", "Si", "Si", "Si", "Si", "Si", "Si", "Si", "Si", "Si", "Si", "Si", "Si", "Si", "Si", "Si", "Si", "Si", "Si", "Si", "Si", "Si", "Si", "Si", "Si", "Si", "Au", "Au", "Au", "Au", "Au", "Au", "Pb", "Pb", "Pb", "Pb", "Pb", "Pb", "Pb", "Pb", "Pb", "Pb", "Pb", "Pb", "Au", "Au", "Au", "Au", "Au", "Au", "Pb", "Pb", "Pb", "Pb", "Pb", "Pb", "Pb", "Pb", "Pb", "Pb", "Pb", "Pb", "Au", "Au", "Au", "Au", "Au", "Au", "Pb", "Pb", "Pb"], "cartesian_positions_angstrom": [[-4.67, 3.559, -16.345], [-6.854, 0.907, -16.332], [-2.29, 9.056, -16.227], [-6.432, -2.44, -16.243], [-1.512, 2.089, -16.185], [-5.066, 6.899, -16.214], [-7.63, 4.472, -14.391], [-3.865, -0.016, -14.381], [-1.91, 5.566, -13.989], [-3.449, 2.739, -13.818], [-8.122, 1.713, -13.82], [-7.816, -3.67, -13.777], [-3.631, 8.195, -13.784], [-4.984, 5.329, -13.707], [-6.5, -0.9, -13.718], [-7.724, 2.188, -11.48], [-3.796, 2.267, -11.476], [-7.694, -4.374, -11.47], [-1.9, -1.158, -11.468], [-5.706, 5.538, -11.425], [-5.805, -1.083, -11.428], [-1.912, 5.561, -11.27], [-3.826, 0.013, -10.705], [-0.003, 0.031, -10.697], [-5.773, 3.3, -10.676], [-5.736, -3.323, -10.672], [-1.908, 3.333, -10.556], [-7.686, 0.022, -10.54], [-3.84, 6.669, -10.536], [-3.837, 0.005, -8.306], [-9.615, 3.348, -8.303], [-5.771, 3.321, -8.289], [-5.753, -3.33, -8.285], [-1.921, 3.326, -8.21], [-7.68, 0.007, -8.199], [-3.846, 6.674, -8.196], [-7.688, 4.441, -7.48], [-1.919, 1.099, -7.465], [-5.747, 1.114, -7.462], [-3.852, -2.205, -7.463], [-1.914, 7.796, -7.458], [-3.856, 4.438, -7.46], [-7.678, -2.228, -7.46], [-7.693, -2.221, -5.104], [-1.923, 7.773, -5.104], [-5.77, 1.11, -5.104], [-7.693, 4.442, -5.104], [-1.923, 1.11, -5.104], [-3.846, 4.442, -5.104], [-3.846, -2.221, -5.104], [-5.77, -1.11, -4.318], [-7.693, 2.221, -4.318], [-3.846, 2.221, -4.318], [-5.77, 5.552, -4.318], [-7.693, -4.442, -4.318], [-1.923, 5.552, -4.318], [-1.923, -1.11, -4.318], [-5.77, -1.11, -1.963], [-7.693, 2.221, -1.963], [-3.846, 2.221, -1.963], [-5.77, 5.552, -1.963], [-7.693, -4.442, -1.963], [-1.923, 5.552, -1.963], [-1.923, -1.11, -1.963], [-3.846, 0.0, -1.178], [-5.77, 3.331, -1.178], [-1.923, 3.331, -1.178], [-3.846, 6.662, -1.178], [-5.77, -3.331, -1.178], [-7.693, 0.0, -1.178], [-1.923, 9.993, -1.178], [-3.846, 0.0, 1.178], [-5.77, 3.331, 1.178], [-1.923, 3.331, 1.178], [-3.846, 6.662, 1.178], [-5.77, -3.331, 1.178], [-7.693, 0.0, 1.178], [-1.923, 9.993, 1.178], [-1.923, 1.11, 1.963], [-3.846, 4.442, 1.963], [-7.693, -2.221, 1.963], [-1.923, 7.773, 1.963], [-3.846, -2.221, 1.963], [-5.77, 1.11, 1.963], [-7.693, 4.442, 1.963], [-1.923, 1.11, 4.318], [-3.846, 4.442, 4.318], [-7.693, -2.221, 4.318], [-1.923, 7.773, 4.318], [-3.846, -2.221, 4.318], [-5.77, 1.11, 4.318], [-7.693, 4.442, 4.318], [-7.693, -4.442, 5.104], [-1.923, 5.552, 5.104], [-5.77, -1.11, 5.104], [-7.693, 2.221, 5.104], [-1.923, -1.11, 5.104], [-3.846, 2.221, 5.104], [-5.77, 5.552, 5.104], [-5.779, -1.131, 7.456], [-7.708, 2.228, 7.458], [-3.84, 2.225, 7.458], [-1.917, -1.127, 7.46], [-1.946, 5.547, 7.46], [-5.775, 5.563, 7.462], [-7.696, -4.441, 7.478], [-3.846, -0.011, 8.194], [-7.708, -0.007, 8.198], [-5.773, 3.338, 8.209], [-1.922, 3.34, 8.284], [-0.018, -0.0, 8.282], [-5.771, -3.345, 8.299], [-3.857, 6.657, 8.301], [-3.852, -0.006, 10.532], [-7.698, -0.018, 10.538], [-5.785, 3.33, 10.554], [-1.921, 3.365, 10.668], [-0.032, -0.005, 10.667], [-5.767, -3.36, 10.69], [-3.865, 6.652, 10.698], [-5.778, 1.102, 11.267], [-1.986, 1.127, 11.416], [-1.888, 7.748, 11.426], [-3.869, -2.172, 11.46], [-7.692, 4.377, 11.466], [-3.896, 4.4, 11.47], [-7.663, -2.185, 11.47], [-2.727, 1.339, 13.694], [-8.908, 0.904, 13.723], [-4.082, -1.516, 13.772], [-7.584, 3.689, 13.775], [-7.275, -1.717, 13.811], [-4.246, 3.924, 13.81], [-5.808, 1.108, 13.984], [-3.849, 6.684, 14.353], [-7.774, -4.468, 14.395], [-6.187, 4.57, 16.18], [-2.645, -0.233, 16.201], [-8.968, 2.45, 16.244], [-5.41, -2.391, 16.223], [-8.54, -0.903, 16.323], [-3.038, 3.098, 16.34], [-3.869, 6.67, 17.875], [-5.792, 1.108, 17.606], [-7.734, -4.452, 17.906], [-4.794, 3.85, 18.801], [-6.804, -1.601, 18.84], [-1.009, -0.575, 18.948], [-1.963, 4.461, 18.994], [-3.948, -1.104, 18.768], [-7.635, 3.316, 18.8], [-2.942, 1.619, 19.849], [-4.84, -3.877, 19.82], [-8.647, 0.613, 19.848], [-8.039, -2.836, 21.523], [-2.277, -1.71, 21.545], [-6.067, 2.715, 21.448], [-3.593, 5.06, 21.551], [-5.457, -0.507, 21.46], [-7.396, -6.04, 21.471], [-8.705, 0.507, 23.155], [-2.893, 1.669, 23.193], [-4.792, -3.83, 23.164], [-2.028, 4.469, 24.201], [-3.79, -1.106, 24.233], [-7.702, 3.326, 23.99], [-6.733, -1.644, 24.046], [-0.932, -0.618, 24.163], [-4.866, 3.929, 24.201], [-7.7, -4.418, 25.106], [-3.866, 6.672, 25.408], [-5.799, 1.115, 25.122]]}, "structure_relaxed_in_r2scan": {"lattice_angstrom": [[-1.923, 9.993, 0.0], [-7.693, -6.662, 0.0], [-1.96, 1.104, 42.836]], "species": ["Pb", "Pb", "Pb", "Pb", "Pb", "Pb", "Pb", "Pb", "Pb", "Au", "Au", "Au", "Au", "Au", "Au", "Si", "Si", "Si", "Si", "Si", "Si", "Si", "Si", "Si", "Si", "Si", "Si", "Si", "Si", "Si", "Si", "Si", "Si", "Si", "Si", "Si", "Si", "Si", "Si", "Si", "Si", "Si", "Si", "Si", "Si", "Si", "Si", "Si", "Si", "Si", "Si", "Si", "Si", "Si", "Si", "Si", "Si", "Si", "Si", "Si", "Si", "Si", "Si", "Si", "Si", "Si", "Si", "Si", "Si", "Si", "Si", "Si", "Si", "Si", "Si", "Si", "Si", "Si", "Si", "Si", "Si", "Si", "Si", "Si", "Si", "Si", "Si", "Si", "Si", "Si", "Si", "Si", "Si", "Si", "Si", "Si", "Si", "Si", "Si", "Si", "Si", "Si", "Si", "Si", "Si", "Si", "Si", "Si", "Si", "Si", "Si", "Si", "Si", "Si", "Si", "Si", "Si", "Si", "Si", "Si", "Si", "Si", "Si", "Si", "Si", "Si", "Si", "Au", "Au", "Au", "Au", "Au", "Au", "Pb", "Pb", "Pb", "Pb", "Pb", "Pb", "Pb", "Pb", "Pb", "Pb", "Pb", "Pb", "Au", "Au", "Au", "Au", "Au", "Au", "Pb", "Pb", "Pb", "Pb", "Pb", "Pb", "Pb", "Pb", "Pb", "Pb", "Pb", "Pb", "Au", "Au", "Au", "Au", "Au", "Au", "Pb", "Pb", "Pb"], "cartesian_positions_angstrom": [[-4.624, 3.506, -16.272], [-6.912, 0.969, -16.255], [-2.37, 9.049, -16.241], [-6.417, -2.376, -16.217], [-1.462, 2.151, -16.188], [-5.007, 6.837, -16.178], [-7.625, 4.437, -14.378], [-3.888, -0.033, -14.28], [-1.916, 5.549, -14.017], [-3.412, 2.734, -13.758], [-8.2, 1.708, -13.752], [-7.805, -3.71, -13.752], [-3.613, 8.2, -13.753], [-4.991, 5.329, -13.667], [-6.553, -0.891, -13.667], [-7.729, 2.194, -11.435], [-3.809, 2.242, -11.429], [-7.702, -4.385, -11.437], [-1.908, -1.15, -11.435], [-5.716, 5.536, -11.386], [-5.798, -1.089, -11.387], [-1.922, 5.554, -11.272], [-3.83, 0.005, -10.681], [-0.008, 0.03, -10.684], [-5.778, 3.298, -10.672], [-5.745, -3.33, -10.67], [-1.917, 3.332, -10.561], [-7.697, 0.014, -10.55], [-3.836, 6.668, -10.544], [-3.84, 0.003, -8.289], [-9.616, 3.351, -8.294], [-5.773, 3.322, -8.287], [-5.752, -3.331, -8.283], [-1.92, 3.329, -8.213], [-7.686, 0.008, -8.203], [-3.846, 6.671, -8.199], [-7.688, 4.442, -7.482], [-1.921, 1.103, -7.468], [-5.753, 1.115, -7.466], [-3.851, -2.208, -7.465], [-1.918, 7.797, -7.462], [-3.856, 4.437, -7.464], [-7.676, -2.227, -7.464], [-7.693, -2.221, -5.104], [-1.923, 7.773, -5.104], [-5.77, 1.11, -5.104], [-7.693, 4.442, -5.104], [-1.923, 1.11, -5.104], [-3.846, 4.442, -5.104], [-3.846, -2.221, -5.104], [-5.77, -1.11, -4.318], [-7.693, 2.221, -4.318], [-3.846, 2.221, -4.318], [-5.77, 5.552, -4.318], [-7.693, -4.442, -4.318], [-1.923, 5.552, -4.318], [-1.923, -1.11, -4.318], [-5.77, -1.11, -1.963], [-7.693, 2.221, -1.963], [-3.846, 2.221, -1.963], [-5.77, 5.552, -1.963], [-7.693, -4.442, -1.963], [-1.923, 5.552, -1.963], [-1.923, -1.11, -1.963], [-3.846, 0.0, -1.178], [-5.77, 3.331, -1.178], [-1.923, 3.331, -1.178], [-3.846, 6.662, -1.178], [-5.77, -3.331, -1.178], [-7.693, 0.0, -1.178], [-1.923, 9.993, -1.178], [-3.846, 0.0, 1.178], [-5.77, 3.331, 1.178], [-1.923, 3.331, 1.178], [-3.846, 6.662, 1.178], [-5.77, -3.331, 1.178], [-7.693, 0.0, 1.178], [-1.923, 9.993, 1.178], [-1.923, 1.11, 1.963], [-3.846, 4.442, 1.963], [-7.693, -2.221, 1.963], [-1.923, 7.773, 1.963], [-3.846, -2.221, 1.963], [-5.77, 1.11, 1.963], [-7.693, 4.442, 1.963], [-1.923, 1.11, 4.318], [-3.846, 4.442, 4.318], [-7.693, -2.221, 4.318], [-1.923, 7.773, 4.318], [-3.846, -2.221, 4.318], [-5.77, 1.11, 4.318], [-7.693, 4.442, 4.318], [-7.693, -4.442, 5.104], [-1.923, 5.552, 5.104], [-5.77, -1.11, 5.104], [-7.693, 2.221, 5.104], [-1.923, -1.11, 5.104], [-3.846, 2.221, 5.104], [-5.77, 5.552, 5.104], [-5.775, -1.133, 7.465], [-7.71, 2.227, 7.467], [-3.838, 2.226, 7.466], [-1.92, -1.123, 7.467], [-1.941, 5.548, 7.469], [-5.773, 5.559, 7.47], [-7.697, -4.442, 7.485], [-3.847, -0.008, 8.205], [-7.701, -0.006, 8.21], [-5.775, 3.334, 8.22], [-1.92, 3.34, 8.291], [-0.019, 0.0, 8.288], [-5.77, -3.35, 8.299], [-3.853, 6.66, 8.295], [-3.857, -0.002, 10.551], [-7.688, -0.011, 10.559], [-5.777, 3.332, 10.57], [-1.915, 3.367, 10.679], [-0.024, 0.001, 10.679], [-5.762, -3.359, 10.692], [-3.862, 6.66, 10.69], [-5.771, 1.111, 11.287], [-1.977, 1.128, 11.396], [-1.894, 7.753, 11.401], [-3.863, -2.178, 11.446], [-7.685, 4.388, 11.45], [-3.884, 4.422, 11.441], [-7.658, -2.191, 11.446], [-2.709, 1.328, 13.678], [-8.85, 0.901, 13.692], [-4.096, -1.535, 13.766], [-7.593, 3.725, 13.772], [-7.205, -1.709, 13.771], [-4.271, 3.93, 13.775], [-5.79, 1.119, 14.036], [-3.821, 6.7, 14.302], [-7.778, -4.433, 14.419], [-6.239, 4.505, 16.226], [-2.702, -0.165, 16.216], [-8.979, 2.388, 16.262], [-5.326, -2.372, 16.282], [-8.473, -0.966, 16.295], [-3.088, 3.165, 16.317], [-3.899, 6.661, 17.866], [-5.808, 1.102, 17.609], [-7.718, -4.451, 17.894], [-4.82, 3.844, 18.84], [-6.773, -1.639, 18.885], [-1.012, -0.569, 18.881], [-1.943, 4.467, 18.912], [-3.942, -1.057, 18.822], [-7.668, 3.308, 18.812], [-2.924, 1.637, 19.764], [-4.814, -3.894, 19.786], [-8.656, 0.604, 19.776], [-8.016, -2.85, 21.485], [-2.251, -1.749, 21.437], [-6.076, 2.718, 21.463], [-3.583, 5.059, 21.452], [-5.483, -0.468, 21.483], [-7.416, -6.022, 21.435], [-8.693, 0.508, 23.147], [-2.925, 1.683, 23.13], [-4.812, -3.844, 23.153], [-2.003, 4.471, 24.099], [-3.786, -1.154, 24.09], [-7.718, 3.318, 23.991], [-6.723, -1.646, 24.038], [-0.956, -0.579, 24.025], [-4.848, 3.945, 24.071], [-7.715, -4.422, 25.016], [-3.853, 6.677, 25.309], [-5.761, 1.12, 25.037]]}}, {"contact_face": "(110)", "contact_strains_percent": [0.3, -4.4], "area_angstrom2": 115.3, "formula": "Au32Pb48Si144", "electron_barrier_eV": 0.83, "hole_barrier_eV": 0.29, "interface_energy_J_per_m2": 0.61, "k_mesh": [4, 4, 1], "largest_force_eV_per_angstrom": 0.042, "relaxation_settled": true, "thickest_mixed_layer_angstrom": 0.0, "contact_atoms": 80, "contact_atoms_over_3.6_angstrom_from_the_semiconductors": 59, "structure_from_the_learned_potential": {"lattice_angstrom": [[11.539, 0.0, 0.0], [-5.77, 9.993, 0.0], [5.752, -1.008, 43.495]], "species": ["Pb", "Pb", "Pb", "Pb", "Pb", "Pb", "Pb", "Pb", "Pb", "Pb", "Pb", "Pb", "Au", "Au", "Au", "Au", "Au", "Au", "Au", "Si", "Si", "Si", "Si", "Si", "Si", "Si", "Si", "Si", "Si", "Si", "Si", "Si", "Si", "Si", "Si", "Si", "Si", "Si", "Si", "Si", "Si", "Si", "Si", "Si", "Si", "Si", "Si", "Si", "Si", "Si", "Si", "Si", "Si", "Si", "Si", "Si", "Si", "Si", "Si", "Si", "Si", "Si", "Si", "Si", "Si", "Si", "Si", "Si", "Si", "Si", "Si", "Si", "Si", "Si", "Si", "Si", "Si", "Si", "Si", "Si", "Si", "Si", "Si", "Si", "Si", "Si", "Si", "Si", "Si", "Si", "Si", "Si", "Si", "Si", "Si", "Si", "Si", "Si", "Si", "Si", "Si", "Si", "Si", "Si", "Si", "Si", "Si", "Si", "Si", "Si", "Si", "Si", "Si", "Si", "Si", "Si", "Si", "Si", "Si", "Si", "Si", "Si", "Si", "Si", "Si", "Si", "Si", "Si", "Si", "Si", "Si", "Si", "Si", "Si", "Si", "Si", "Si", "Si", "Si", "Si", "Si", "Si", "Si", "Si", "Si", "Si", "Si", "Si", "Si", "Si", "Si", "Si", "Si", "Si", "Si", "Si", "Si", "Si", "Si", "Si", "Si", "Si", "Si", "Au", "Au", "Au", "Au", "Au", "Au", "Au", "Au", "Au", "Pb", "Pb", "Pb", "Pb", "Pb", "Pb", "Pb", "Pb", "Pb", "Pb", "Pb", "Pb", "Pb", "Pb", "Pb", "Pb", "Au", "Au", "Au", "Au", "Au", "Au", "Au", "Au", "Pb", "Pb", "Pb", "Pb", "Pb", "Pb", "Pb", "Pb", "Pb", "Pb", "Pb", "Pb", "Pb", "Pb", "Pb", "Pb", "Au", "Au", "Au", "Au", "Au", "Au", "Au", "Au", "Pb", "Pb", "Pb", "Pb"], "cartesian_positions_angstrom": [[3.548, 2.146, -16.662], [3.887, 5.893, -16.332], [0.512, 6.886, -16.252], [9.589, 2.241, -16.427], [6.841, 0.445, -16.146], [0.819, 0.378, -16.302], [7.376, 6.812, -15.939], [6.138, 3.712, -14.539], [1.248, 3.726, -14.604], [-1.97, 9.374, -14.445], [-1.868, 5.149, -14.252], [3.741, 8.967, -14.004], [0.647, 8.567, -13.795], [3.774, 2.23, -13.821], [2.313, 6.197, -13.801], [8.424, 2.332, -13.719], [5.417, 6.333, -13.706], [-0.39, 1.577, -13.741], [-4.671, 8.835, -13.74], [-1.898, 5.532, -11.473], [0.06, 8.871, -11.466], [1.963, 5.607, -11.472], [5.753, 5.614, -11.427], [3.852, 2.22, -11.453], [7.741, 2.234, -11.417], [-3.89, 8.869, -11.442], [-0.021, 2.175, -11.425], [3.85, 8.9, -11.282], [-1.913, 9.974, -10.7], [1.921, 3.348, -10.702], [5.78, 3.354, -10.685], [0.015, 6.66, -10.647], [-3.82, 6.651, -10.646], [-1.898, 3.342, -10.584], [1.918, 10.022, -10.579], [3.847, 6.673, -10.541], [-5.752, 9.992, -10.533], [-1.917, 9.987, -8.302], [1.924, 3.339, -8.304], [5.776, 3.342, -8.292], [0.003, 6.661, -8.27], [-3.829, 6.657, -8.269], [-1.908, 3.34, -8.23], [1.916, 10.009, -8.226], [3.849, 6.662, -8.2], [-5.756, 9.997, -8.195], [-1.915, 7.775, -7.471], [5.758, 1.124, -7.472], [1.945, 1.123, -7.471], [3.847, 4.431, -7.468], [7.697, 4.442, -7.466], [0.016, 4.447, -7.461], [1.917, 7.78, -7.456], [5.788, 7.766, -7.452], [9.618, 1.116, -7.449], [7.693, 4.442, -5.104], [5.77, 7.773, -5.104], [9.616, 1.11, -5.104], [0.0, 4.442, -5.104], [-1.923, 7.773, -5.104], [1.923, 1.11, -5.104], [3.846, 4.442, -5.104], [1.923, 7.773, -5.104], [5.77, 1.11, -5.104], [-1.923, 5.552, -4.318], [-3.846, 8.883, -4.318], [0.0, 2.221, -4.318], [1.923, 5.552, -4.318], [0.0, 8.883, -4.318], [3.846, 2.221, -4.318], [5.77, 5.552, -4.318], [3.846, 8.883, -4.318], [7.693, 2.221, -4.318], [-1.923, 5.552, -1.963], [-3.846, 8.883, -1.963], [0.0, 2.221, -1.963], [1.923, 5.552, -1.963], [0.0, 8.883, -1.963], [3.846, 2.221, -1.963], [5.77, 5.552, -1.963], [3.846, 8.883, -1.963], [7.693, 2.221, -1.963], [0.0, 6.662, -1.178], [-1.923, 9.993, -1.178], [1.923, 3.331, -1.178], [3.846, 6.662, -1.178], [1.923, 9.993, -1.178], [5.77, 3.331, -1.178], [-3.846, 6.662, -1.178], [0.0, 0.0, -1.178], [-1.923, 3.331, -1.178], [0.0, 6.662, 1.178], [-1.923, 9.993, 1.178], [1.923, 3.331, 1.178], [3.846, 6.662, 1.178], [1.923, 9.993, 1.178], [5.77, 3.331, 1.178], [-3.846, 6.662, 1.178], [5.77, 9.993, 1.178], [-1.923, 3.331, 1.178], [1.923, 7.773, 1.963], [5.77, 1.11, 1.963], [3.846, 4.442, 1.963], [5.77, 7.773, 1.963], [9.616, 1.11, 1.963], [7.693, 4.442, 1.963], [-1.923, 7.773, 1.963], [1.923, 1.11, 1.963], [0.0, 4.442, 1.963], [1.923, 7.773, 4.318], [5.77, 1.11, 4.318], [3.846, 4.442, 4.318], [5.77, 7.773, 4.318], [9.616, 1.11, 4.318], [7.693, 4.442, 4.318], [-1.923, 7.773, 4.318], [1.923, 1.11, 4.318], [0.0, 4.442, 4.318], [3.846, 8.883, 5.104], [7.693, 2.221, 5.104], [5.77, 5.552, 5.104], [-3.846, 8.883, 5.104], [0.0, 2.221, 5.104], [-1.923, 5.552, 5.104], [0.0, 8.883, 5.104], [3.846, 2.221, 5.104], [1.923, 5.552, 5.104], [-3.86, 8.885, 7.446], [0.002, 8.888, 7.449], [-1.931, 5.54, 7.449], [7.686, 2.216, 7.468], [3.837, 2.243, 7.47], [5.739, 5.543, 7.473], [1.933, 5.544, 7.471], [3.835, 8.867, 7.477], [0.0, 2.225, 7.476], [7.675, 6.654, 8.192], [3.841, 0.01, 8.189], [0.001, 6.658, 8.192], [5.756, 9.99, 8.244], [-1.932, 3.324, 8.259], [1.92, 9.991, 8.27], [5.77, 3.325, 8.287], [1.917, 3.338, 8.32], [3.832, 6.655, 8.336], [7.678, 6.653, 10.529], [3.843, 0.006, 10.525], [-0.006, 6.663, 10.529], [5.755, 9.982, 10.603], [-1.933, 3.326, 10.625], [1.913, 9.98, 10.642], [5.784, 3.312, 10.672], [1.906, 3.341, 10.732], [3.82, 6.649, 10.757], [-1.937, 7.773, 11.253], [9.616, 1.1, 11.434], [1.929, 1.063, 11.388], [5.811, 7.768, 11.426], [7.71, 4.481, 11.44], [5.737, 1.064, 11.444], [-0.054, 4.493, 11.432], [1.84, 7.774, 11.476], [3.883, 4.393, 11.561], [4.901, 5.471, 13.619], [-0.63, 5.116, 13.688], [2.141, 0.465, 13.707], [3.513, 3.073, 13.727], [7.921, 5.193, 13.76], [5.268, 0.607, 13.781], [6.477, 7.89, 13.756], [1.052, 7.901, 13.768], [9.784, 1.053, 13.808], [-2.001, 7.854, 13.967], [7.274, 2.529, 14.418], [3.738, 8.16, 14.617], [0.582, 2.729, 14.62], [0.8, 6.192, 16.223], [6.492, 6.078, 16.317], [3.691, 1.183, 16.297], [3.607, 4.576, 16.322], [0.898, 9.586, 16.351], [-4.858, 9.46, 16.383], [-2.043, 4.578, 16.402], [9.53, 1.132, 16.704], [0.803, 2.86, 18.075], [-2.07, 7.824, 17.802], [6.64, 2.885, 17.966], [3.766, 7.826, 18.06], [2.298, 5.352, 19.152], [5.179, 0.336, 19.022], [8.1, 5.396, 19.118], [10.977, 0.324, 19.302], [3.749, 2.87, 18.959], [0.795, 7.79, 18.888], [9.455, 2.851, 19.288], [6.669, 7.852, 19.132], [5.194, 5.331, 20.146], [8.014, 0.288, 20.133], [-0.582, 5.37, 20.141], [2.349, 0.371, 20.123], [2.273, 3.666, 21.809], [-0.605, 8.643, 21.702], [7.987, 3.669, 21.845], [5.168, 8.627, 21.89], [2.32, 7.042, 21.805], [5.194, 2.041, 21.737], [-3.438, 7.046, 21.85], [-0.536, 2.051, 21.896], [-0.594, 5.415, 23.492], [2.308, 0.319, 23.474], [5.131, 5.382, 23.538], [8.112, 0.352, 23.462], [0.883, 7.847, 24.53], [3.696, 2.868, 24.494], [6.698, 7.856, 24.734], [9.542, 2.969, 24.494], [2.239, 5.336, 24.556], [5.205, 0.315, 24.335], [8.024, 5.396, 24.559], [11.031, 0.317, 24.564], [3.758, 7.79, 25.644], [6.57, 2.855, 25.53], [-1.997, 7.898, 25.764], [0.875, 2.87, 25.632]]}, "structure_relaxed_in_r2scan": {"lattice_angstrom": [[11.539, 0.0, 0.0], [-5.77, 9.993, 0.0], [5.759, -1.015, 43.396]], "species": ["Pb", "Pb", "Pb", "Pb", "Pb", "Pb", "Pb", "Pb", "Pb", "Pb", "Pb", "Pb", "Au", "Au", "Au", "Au", "Au", "Au", "Au", "Si", "Si", "Si", "Si", "Si", "Si", "Si", "Si", "Si", "Si", "Si", "Si", "Si", "Si", "Si", "Si", "Si", "Si", "Si", "Si", "Si", "Si", "Si", "Si", "Si", "Si", "Si", "Si", "Si", "Si", "Si", "Si", "Si", "Si", "Si", "Si", "Si", "Si", "Si", "Si", "Si", "Si", "Si", "Si", "Si", "Si", "Si", "Si", "Si", "Si", "Si", "Si", "Si", "Si", "Si", "Si", "Si", "Si", "Si", "Si", "Si", "Si", "Si", "Si", "Si", "Si", "Si", "Si", "Si", "Si", "Si", "Si", "Si", "Si", "Si", "Si", "Si", "Si", "Si", "Si", "Si", "Si", "Si", "Si", "Si", "Si", "Si", "Si", "Si", "Si", "Si", "Si", "Si", "Si", "Si", "Si", "Si", "Si", "Si", "Si", "Si", "Si", "Si", "Si", "Si", "Si", "Si", "Si", "Si", "Si", "Si", "Si", "Si", "Si", "Si", "Si", "Si", "Si", "Si", "Si", "Si", "Si", "Si", "Si", "Si", "Si", "Si", "Si", "Si", "Si", "Si", "Si", "Si", "Si", "Si", "Si", "Si", "Si", "Si", "Si", "Si", "Si", "Si", "Si", "Au", "Au", "Au", "Au", "Au", "Au", "Au", "Au", "Au", "Pb", "Pb", "Pb", "Pb", "Pb", "Pb", "Pb", "Pb", "Pb", "Pb", "Pb", "Pb", "Pb", "Pb", "Pb", "Pb", "Au", "Au", "Au", "Au", "Au", "Au", "Au", "Au", "Pb", "Pb", "Pb", "Pb", "Pb", "Pb", "Pb", "Pb", "Pb", "Pb", "Pb", "Pb", "Pb", "Pb", "Pb", "Pb", "Au", "Au", "Au", "Au", "Au", "Au", "Au", "Au", "Pb", "Pb", "Pb", "Pb"], "cartesian_positions_angstrom": [[3.6, 2.205, -16.611], [3.816, 5.764, -16.272], [0.483, 6.92, -16.258], [9.556, 2.256, -16.385], [6.794, 0.435, -16.156], [0.855, 0.414, -16.288], [7.268, 6.866, -15.986], [6.158, 3.695, -14.426], [0.997, 3.799, -14.38], [-1.977, 9.308, -14.422], [-1.947, 5.285, -14.232], [3.736, 8.92, -14.067], [0.658, 8.551, -13.755], [3.745, 2.229, -13.779], [2.32, 6.177, -13.747], [8.494, 2.344, -13.641], [5.372, 6.323, -13.644], [-0.364, 1.438, -13.686], [-4.66, 8.793, -13.681], [-1.906, 5.554, -11.459], [0.056, 8.875, -11.433], [1.948, 5.594, -11.419], [5.765, 5.592, -11.379], [3.852, 2.221, -11.408], [7.732, 2.238, -11.364], [-3.872, 8.879, -11.391], [-0.023, 2.18, -11.388], [3.862, 8.888, -11.313], [-1.904, 9.977, -10.678], [1.917, 3.342, -10.677], [5.776, 3.347, -10.654], [0.004, 6.663, -10.634], [-3.821, 6.655, -10.626], [-1.9, 3.363, -10.587], [1.937, 10.009, -10.593], [3.847, 6.67, -10.548], [-5.761, 9.987, -10.534], [-1.914, 9.983, -8.29], [1.921, 3.332, -8.287], [5.777, 3.337, -8.274], [-0.0, 6.66, -8.265], [-3.835, 6.658, -8.258], [-1.905, 3.345, -8.23], [1.922, 10.006, -8.235], [3.845, 6.662, -8.205], [-5.762, 9.994, -8.195], [-1.918, 7.773, -7.468], [5.763, 1.118, -7.472], [1.942, 1.115, -7.472], [3.845, 4.432, -7.469], [7.696, 4.442, -7.464], [0.016, 4.449, -7.46], [1.914, 7.779, -7.461], [5.781, 7.765, -7.454], [9.617, 1.121, -7.454], [7.693, 4.442, -5.104], [5.77, 7.773, -5.104], [9.616, 1.11, -5.104], [0.0, 4.442, -5.104], [-1.923, 7.773, -5.104], [1.923, 1.11, -5.104], [3.846, 4.442, -5.104], [1.923, 7.773, -5.104], [5.77, 1.11, -5.104], [-1.923, 5.552, -4.318], [-3.846, 8.883, -4.318], [0.0, 2.221, -4.318], [1.923, 5.552, -4.318], [0.0, 8.883, -4.318], [3.846, 2.221, -4.318], [5.77, 5.552, -4.318], [3.846, 8.883, -4.318], [7.693, 2.221, -4.318], [-1.923, 5.552, -1.963], [-3.846, 8.883, -1.963], [0.0, 2.221, -1.963], [1.923, 5.552, -1.963], [0.0, 8.883, -1.963], [3.846, 2.221, -1.963], [5.77, 5.552, -1.963], [3.846, 8.883, -1.963], [7.693, 2.221, -1.963], [0.0, 6.662, -1.178], [-1.923, 9.993, -1.178], [1.923, 3.331, -1.178], [3.846, 6.662, -1.178], [1.923, 9.993, -1.178], [5.77, 3.331, -1.178], [-3.846, 6.662, -1.178], [0.0, 0.0, -1.178], [-1.923, 3.331, -1.178], [0.0, 6.662, 1.178], [-1.923, 9.993, 1.178], [1.923, 3.331, 1.178], [3.846, 6.662, 1.178], [1.923, 9.993, 1.178], [5.77, 3.331, 1.178], [-3.846, 6.662, 1.178], [5.77, 9.993, 1.178], [-1.923, 3.331, 1.178], [1.923, 7.773, 1.963], [5.77, 1.11, 1.963], [3.846, 4.442, 1.963], [5.77, 7.773, 1.963], [9.616, 1.11, 1.963], [7.693, 4.442, 1.963], [-1.923, 7.773, 1.963], [1.923, 1.11, 1.963], [0.0, 4.442, 1.963], [1.923, 7.773, 4.318], [5.77, 1.11, 4.318], [3.846, 4.442, 4.318], [5.77, 7.773, 4.318], [9.616, 1.11, 4.318], [7.693, 4.442, 4.318], [-1.923, 7.773, 4.318], [1.923, 1.11, 4.318], [0.0, 4.442, 4.318], [3.846, 8.883, 5.104], [7.693, 2.221, 5.104], [5.77, 5.552, 5.104], [-3.846, 8.883, 5.104], [0.0, 2.221, 5.104], [-1.923, 5.552, 5.104], [0.0, 8.883, 5.104], [3.846, 2.221, 5.104], [1.923, 5.552, 5.104], [-3.847, 8.882, 7.45], [0.01, 8.889, 7.456], [-1.921, 5.542, 7.455], [7.691, 2.218, 7.464], [3.84, 2.24, 7.471], [5.752, 5.55, 7.474], [1.931, 5.549, 7.474], [3.838, 8.866, 7.474], [0.005, 2.231, 7.471], [7.69, 6.655, 8.209], [3.849, 0.01, 8.204], [0.002, 6.664, 8.216], [5.763, 9.992, 8.214], [-1.928, 3.324, 8.255], [1.929, 9.997, 8.268], [5.774, 3.33, 8.27], [1.919, 3.344, 8.308], [3.836, 6.654, 8.325], [7.704, 6.666, 10.553], [3.848, -0.007, 10.545], [-0.011, 6.678, 10.563], [5.766, 9.986, 10.564], [-1.92, 3.325, 10.619], [1.935, 9.982, 10.638], [5.79, 3.321, 10.642], [1.919, 3.355, 10.712], [3.827, 6.641, 10.741], [-1.931, 7.782, 11.339], [9.642, 1.1, 11.406], [1.924, 1.086, 11.335], [5.801, 7.776, 11.372], [7.715, 4.47, 11.406], [5.757, 1.08, 11.394], [-0.038, 4.486, 11.407], [1.868, 7.778, 11.451], [3.897, 4.384, 11.539], [4.93, 5.487, 13.583], [-0.713, 5.11, 13.634], [2.062, 0.477, 13.65], [3.592, 3.046, 13.713], [7.878, 5.135, 13.756], [5.29, 0.638, 13.74], [6.413, 7.933, 13.712], [1.021, 8.041, 13.702], [10.096, 0.893, 13.765], [-2.04, 7.874, 14.112], [7.549, 2.347, 14.119], [3.673, 8.068, 14.682], [0.67, 2.847, 14.656], [0.686, 6.266, 16.194], [6.534, 6.13, 16.296], [3.678, 1.211, 16.254], [3.602, 4.613, 16.311], [0.843, 9.601, 16.4], [-4.844, 9.447, 16.361], [-2.093, 4.529, 16.422], [9.542, 1.146, 16.686], [0.816, 2.87, 18.14], [-2.041, 7.814, 17.903], [6.592, 2.879, 17.945], [3.737, 7.822, 18.128], [2.276, 5.349, 19.012], [5.207, 0.367, 19.04], [8.051, 5.35, 19.075], [11.0, 0.318, 19.161], [3.75, 2.861, 18.954], [0.818, 7.825, 18.999], [9.418, 2.828, 19.277], [6.64, 7.81, 19.174], [5.16, 5.304, 20.087], [8.032, 0.305, 20.128], [-0.588, 5.364, 20.062], [2.346, 0.34, 20.052], [2.268, 3.672, 21.775], [-0.612, 8.665, 21.727], [7.99, 3.687, 21.828], [5.145, 8.669, 21.836], [2.333, 6.991, 21.735], [5.194, 2.017, 21.728], [-3.445, 7.015, 21.841], [-0.528, 2.013, 21.842], [-0.583, 5.376, 23.449], [2.307, 0.325, 23.45], [5.145, 5.372, 23.514], [8.064, 0.322, 23.47], [0.832, 7.831, 24.438], [3.685, 2.876, 24.462], [6.686, 7.85, 24.605], [9.498, 2.897, 24.384], [2.287, 5.366, 24.531], [5.206, 0.364, 24.406], [8.068, 5.379, 24.577], [11.058, 0.351, 24.552], [3.74, 7.817, 25.515], [6.566, 2.874, 25.541], [-1.998, 7.858, 25.685], [0.862, 2.91, 25.514]]}}, {"contact_face": "(101)", "contact_strains_percent": [4.0, -5.2], "area_angstrom2": 102.5, "formula": "Au20Pb36Si128", "electron_barrier_eV": 0.73, "hole_barrier_eV": 0.39, "interface_energy_J_per_m2": 0.62, "k_mesh": [4, 2, 1], "largest_force_eV_per_angstrom": 0.034, "relaxation_settled": true, "thickest_mixed_layer_angstrom": 0.0, "contact_atoms": 56, "contact_atoms_over_3.6_angstrom_from_the_semiconductors": 38, "structure_from_the_learned_potential": {"lattice_angstrom": [[-7.693, 0.0, 0.0], [3.846, -13.324, 0.0], [-2.697, -2.229, 39.882]], "species": ["Pb", "Pb", "Pb", "Au", "Au", "Pb", "Pb", "Pb", "Au", "Pb", "Pb", "Pb", "Pb", "Pb", "Pb", "Au", "Au", "Au", "Au", "Si", "Si", "Si", "Si", "Si", "Si", "Si", "Si", "Si", "Si", "Si", "Si", "Si", "Si", "Si", "Si", "Si", "Si", "Si", "Si", "Si", "Si", "Si", "Si", "Si", "Si", "Si", "Si", "Si", "Si", "Si", "Si", "Si", "Si", "Si", "Si", "Si", "Si", "Si", "Si", "Si", "Si", "Si", "Si", "Si", "Si", "Si", "Si", "Si", "Si", "Si", "Si", "Si", "Si", "Si", "Si", "Si", "Si", "Si", "Si", "Si", "Si", "Si", "Si", "Si", "Si", "Si", "Si", "Si", "Si", "Si", "Si", "Si", "Si", "Si", "Si", "Si", "Si", "Si", "Si", "Si", "Si", "Si", "Si", "Si", "Si", "Si", "Si", "Si", "Si", "Si", "Si", "Si", "Si", "Si", "Si", "Si", "Si", "Si", "Si", "Si", "Si", "Si", "Si", "Si", "Si", "Si", "Si", "Si", "Si", "Si", "Si", "Si", "Si", "Si", "Si", "Si", "Si", "Si", "Si", "Si", "Si", "Si", "Si", "Si", "Si", "Si", "Si", "Au", "Au", "Au", "Au", "Pb", "Pb", "Pb", "Pb", "Pb", "Pb", "Au", "Pb", "Pb", "Pb", "Au", "Au", "Pb", "Pb", "Pb", "Pb", "Pb", "Pb", "Au", "Au", "Au", "Pb", "Pb", "Pb", "Pb", "Pb", "Pb", "Au", "Au", "Au", "Pb", "Pb", "Pb"], "cartesian_positions_angstrom": [[0.653, -4.562, -16.994], [-3.208, -0.361, -16.884], [-3.145, -8.995, -16.978], [3.41, -11.681, -16.554], [-4.487, -3.018, -16.306], [0.702, -10.114, -16.445], [-7.51, -1.442, -16.033], [-2.634, -5.719, -16.012], [0.118, -7.113, -15.739], [-1.795, -12.324, -14.848], [-2.273, -2.816, -14.102], [-5.477, -8.152, -14.015], [1.929, -12.861, -13.979], [-5.017, -4.849, -13.966], [-1.8, -8.443, -13.956], [-0.252, -4.95, -13.868], [-5.283, -1.728, -13.914], [-3.904, -10.646, -13.864], [0.169, -10.571, -13.677], [-0.031, -4.462, -11.511], [-5.7, -1.159, -11.592], [-1.897, -1.081, -11.47], [-3.825, -11.037, -11.468], [-3.88, -4.438, -11.425], [-1.916, -7.77, -11.313], [1.925, -7.777, -11.326], [0.023, -11.045, -11.336], [-1.929, -3.319, -10.666], [-7.62, 0.008, -10.742], [-5.805, -3.328, -10.644], [-3.837, -0.002, -10.664], [0.005, -6.638, -10.597], [-3.844, -6.642, -10.59], [-1.922, -9.987, -10.54], [1.961, -9.987, -10.531], [-1.927, -3.322, -8.28], [-7.663, -0.0, -8.332], [-5.788, -3.328, -8.273], [-3.839, -0.006, -8.284], [0.006, -6.656, -8.235], [-3.838, -6.652, -8.232], [-1.922, -10.001, -8.2], [1.942, -10.003, -8.195], [-3.855, -2.224, -7.48], [-0.005, -2.207, -7.48], [-1.916, -5.539, -7.46], [1.945, -12.24, -7.477], [-5.765, -5.542, -7.459], [-1.912, -12.231, -7.463], [0.009, -8.882, -7.452], [-3.838, -8.873, -7.441], [0.0, -2.221, -5.104], [1.923, -12.214, -5.104], [0.0, -8.883, -5.104], [-3.846, -2.221, -5.104], [-1.923, -12.214, -5.104], [-3.846, -8.883, -5.104], [-5.77, -5.552, -5.104], [-1.923, -5.552, -5.104], [-5.77, -1.11, -4.318], [-3.846, -11.104, -4.318], [1.923, -7.773, -4.318], [-1.923, -1.11, -4.318], [0.0, -11.104, -4.318], [-1.923, -7.773, -4.318], [-3.846, -4.442, -4.318], [0.0, -4.442, -4.318], [-5.77, -1.11, -1.963], [-3.846, -11.104, -1.963], [1.923, -7.773, -1.963], [-1.923, -1.11, -1.963], [0.0, -11.104, -1.963], [-1.923, -7.773, -1.963], [-3.846, -4.442, -1.963], [0.0, -4.442, -1.963], [-3.846, 0.0, -1.178], [-1.923, -9.993, -1.178], [-3.846, -6.662, -1.178], [0.0, 0.0, -1.178], [1.923, -9.993, -1.178], [0.0, -6.662, -1.178], [-1.923, -3.331, -1.178], [-5.77, -3.331, -1.178], [-3.846, 0.0, 1.178], [-1.923, -9.993, 1.178], [-3.846, -6.662, 1.178], [0.0, 0.0, 1.178], [1.923, -9.993, 1.178], [0.0, -6.662, 1.178], [-1.923, -3.331, 1.178], [-5.77, -3.331, 1.178], [1.923, -12.214, 1.963], [0.0, -8.883, 1.963], [-1.923, -5.552, 1.963], [-1.923, -12.214, 1.963], [-3.846, -8.883, 1.963], [-5.77, -5.552, 1.963], [0.0, -2.221, 1.963], [-3.846, -2.221, 1.963], [1.923, -12.214, 4.318], [0.0, -8.883, 4.318], [-1.923, -5.552, 4.318], [-1.923, -12.214, 4.318], [-3.846, -8.883, 4.318], [-5.77, -5.552, 4.318], [0.0, -2.221, 4.318], [-3.846, -2.221, 4.318], [-3.846, -11.104, 5.104], [1.923, -7.773, 5.104], [0.0, -4.442, 5.104], [0.0, -11.104, 5.104], [-1.923, -7.773, 5.104], [-3.846, -4.442, 5.104], [-5.77, -1.11, 5.104], [-1.923, -1.11, 5.104], [-0.01, -4.455, 7.44], [-3.856, -4.445, 7.452], [-1.935, -1.097, 7.461], [1.919, -7.784, 7.458], [-5.792, -1.088, 7.477], [-1.931, -7.789, 7.46], [0.007, -11.101, 7.48], [-3.842, -11.119, 7.479], [-5.79, -3.326, 8.195], [-1.924, -3.326, 8.198], [-0.01, -6.675, 8.232], [-3.853, -6.67, 8.234], [-0.009, -13.32, 8.28], [1.942, -9.998, 8.271], [3.815, -13.327, 8.328], [-1.922, -10.004, 8.282], [-5.808, -3.344, 10.53], [-1.921, -3.338, 10.536], [-0.001, -6.684, 10.589], [-3.854, -6.684, 10.595], [-3.858, -0.002, 10.657], [1.956, -9.999, 10.641], [-0.074, -0.012, 10.736], [-1.922, -10.01, 10.668], [-3.871, -2.284, 11.328], [-5.773, -5.551, 11.338], [-1.931, -5.554, 11.305], [0.027, -8.891, 11.413], [-0.018, -2.289, 11.468], [-1.952, -12.25, 11.461], [1.851, -12.171, 11.584], [-3.817, -8.86, 11.505], [-4.076, -2.768, 13.663], [0.09, -2.67, 13.862], [1.417, -11.626, 13.906], [-3.607, -8.334, 13.854], [-2.043, -4.84, 13.94], [1.17, -8.533, 13.945], [-5.777, -0.432, 13.972], [1.604, -5.231, 14.04], [-1.606, -10.484, 14.132], [-2.071, -1.041, 14.828], [-3.917, -6.186, 15.739], [-1.163, -7.574, 16.017], [3.621, -11.871, 16.032], [-4.586, -3.192, 16.44], [0.657, -10.329, 16.308], [-7.278, -1.622, 16.549], [-0.717, -4.307, 16.994], [-0.65, -12.961, 16.879], [-4.479, -8.737, 16.98], [-1.88, -10.256, 18.387], [-2.066, -1.446, 18.38], [-5.756, -5.885, 18.27], [0.683, -8.594, 18.713], [-3.177, -13.051, 18.701], [-3.146, -4.227, 18.85], [1.863, -11.379, 19.06], [-5.972, -2.496, 19.352], [-2.022, -6.933, 19.233], [-4.566, -8.609, 20.644], [-0.593, -13.045, 20.53], [-0.728, -4.157, 20.832], [0.445, -6.942, 21.094], [-3.415, -11.302, 21.032], [-3.386, -2.488, 21.178], [-0.789, -9.654, 21.601], [-0.645, -0.764, 21.5], [-4.678, -5.293, 21.49]]}, "structure_relaxed_in_r2scan": {"lattice_angstrom": [[-7.693, 0.0, 0.0], [3.846, -13.324, 0.0], [-2.731, -2.204, 39.822]], "species": ["Pb", "Pb", "Pb", "Au", "Au", "Pb", "Pb", "Pb", "Au", "Pb", "Pb", "Pb", "Pb", "Pb", "Pb", "Au", "Au", "Au", "Au", "Si", "Si", "Si", "Si", "Si", "Si", "Si", "Si", "Si", "Si", "Si", "Si", "Si", "Si", "Si", "Si", "Si", "Si", "Si", "Si", "Si", "Si", "Si", "Si", "Si", "Si", "Si", "Si", "Si", "Si", "Si", "Si", "Si", "Si", "Si", "Si", "Si", "Si", "Si", "Si", "Si", "Si", "Si", "Si", "Si", "Si", "Si", "Si", "Si", "Si", "Si", "Si", "Si", "Si", "Si", "Si", "Si", "Si", "Si", "Si", "Si", "Si", "Si", "Si", "Si", "Si", "Si", "Si", "Si", "Si", "Si", "Si", "Si", "Si", "Si", "Si", "Si", "Si", "Si", "Si", "Si", "Si", "Si", "Si", "Si", "Si", "Si", "Si", "Si", "Si", "Si", "Si", "Si", "Si", "Si", "Si", "Si", "Si", "Si", "Si", "Si", "Si", "Si", "Si", "Si", "Si", "Si", "Si", "Si", "Si", "Si", "Si", "Si", "Si", "Si", "Si", "Si", "Si", "Si", "Si", "Si", "Si", "Si", "Si", "Si", "Si", "Si", "Si", "Au", "Au", "Au", "Au", "Pb", "Pb", "Pb", "Pb", "Pb", "Pb", "Au", "Pb", "Pb", "Pb", "Au", "Au", "Pb", "Pb", "Pb", "Pb", "Pb", "Pb", "Au", "Au", "Au", "Pb", "Pb", "Pb", "Pb", "Pb", "Pb", "Au", "Au", "Au", "Pb", "Pb", "Pb"], "cartesian_positions_angstrom": [[0.703, -4.569, -17.031], [-3.204, -0.422, -16.83], [-3.098, -9.047, -16.794], [3.409, -11.668, -16.502], [-4.473, -2.982, -16.282], [0.664, -10.019, -16.414], [-7.451, -1.408, -16.144], [-2.734, -5.804, -15.962], [0.075, -7.088, -15.796], [-1.813, -12.325, -14.587], [-2.206, -2.914, -14.156], [-5.417, -8.074, -14.048], [1.946, -12.94, -13.957], [-5.092, -4.748, -13.934], [-1.713, -8.431, -13.892], [-0.299, -5.081, -13.83], [-5.255, -1.71, -13.862], [-3.98, -10.661, -13.834], [0.287, -10.584, -13.655], [-0.032, -4.469, -11.509], [-5.711, -1.15, -11.551], [-1.905, -1.074, -11.426], [-3.839, -11.043, -11.443], [-3.883, -4.44, -11.406], [-1.926, -7.778, -11.265], [1.896, -7.79, -11.336], [0.006, -11.068, -11.318], [-1.926, -3.326, -10.676], [-7.625, 0.014, -10.721], [-5.813, -3.33, -10.641], [-3.853, -0.004, -10.641], [-0.003, -6.636, -10.59], [-3.874, -6.652, -10.609], [-1.933, -9.999, -10.538], [1.943, -9.992, -10.536], [-1.933, -3.321, -8.285], [-7.67, -0.003, -8.321], [-5.794, -3.33, -8.273], [-3.839, -0.003, -8.27], [0.001, -6.657, -8.232], [-3.845, -6.657, -8.243], [-1.924, -10.007, -8.198], [1.934, -10.002, -8.198], [-3.86, -2.223, -7.48], [-0.011, -2.21, -7.48], [-1.925, -5.539, -7.467], [1.943, -12.235, -7.473], [-5.77, -5.542, -7.462], [-1.918, -12.232, -7.461], [0.003, -8.881, -7.453], [-3.841, -8.875, -7.446], [0.0, -2.221, -5.104], [1.923, -12.214, -5.104], [0.0, -8.883, -5.104], [-3.846, -2.221, -5.104], [-1.923, -12.214, -5.104], [-3.846, -8.883, -5.104], [-5.77, -5.552, -5.104], [-1.923, -5.552, -5.104], [-5.77, -1.11, -4.318], [-3.846, -11.104, -4.318], [1.923, -7.773, -4.318], [-1.923, -1.11, -4.318], [0.0, -11.104, -4.318], [-1.923, -7.773, -4.318], [-3.846, -4.442, -4.318], [0.0, -4.442, -4.318], [-5.77, -1.11, -1.963], [-3.846, -11.104, -1.963], [1.923, -7.773, -1.963], [-1.923, -1.11, -1.963], [0.0, -11.104, -1.963], [-1.923, -7.773, -1.963], [-3.846, -4.442, -1.963], [0.0, -4.442, -1.963], [-3.846, 0.0, -1.178], [-1.923, -9.993, -1.178], [-3.846, -6.662, -1.178], [0.0, 0.0, -1.178], [1.923, -9.993, -1.178], [0.0, -6.662, -1.178], [-1.923, -3.331, -1.178], [-5.77, -3.331, -1.178], [-3.846, 0.0, 1.178], [-1.923, -9.993, 1.178], [-3.846, -6.662, 1.178], [0.0, 0.0, 1.178], [1.923, -9.993, 1.178], [0.0, -6.662, 1.178], [-1.923, -3.331, 1.178], [-5.77, -3.331, 1.178], [1.923, -12.214, 1.963], [0.0, -8.883, 1.963], [-1.923, -5.552, 1.963], [-1.923, -12.214, 1.963], [-3.846, -8.883, 1.963], [-5.77, -5.552, 1.963], [0.0, -2.221, 1.963], [-3.846, -2.221, 1.963], [1.923, -12.214, 4.318], [0.0, -8.883, 4.318], [-1.923, -5.552, 4.318], [-1.923, -12.214, 4.318], [-3.846, -8.883, 4.318], [-5.77, -5.552, 4.318], [0.0, -2.221, 4.318], [-3.846, -2.221, 4.318], [-3.846, -11.104, 5.104], [1.923, -7.773, 5.104], [0.0, -4.442, 5.104], [0.0, -11.104, 5.104], [-1.923, -7.773, 5.104], [-3.846, -4.442, 5.104], [-5.77, -1.11, 5.104], [-1.923, -1.11, 5.104], [-0.006, -4.451, 7.446], [-3.851, -4.444, 7.453], [-1.929, -1.094, 7.461], [1.922, -7.784, 7.462], [-5.791, -1.092, 7.473], [-1.923, -7.787, 7.468], [0.012, -11.102, 7.48], [-3.836, -11.116, 7.48], [-5.782, -3.325, 8.199], [-1.924, -3.319, 8.198], [-0.002, -6.669, 8.244], [-3.849, -6.668, 8.231], [-0.009, -13.323, 8.269], [1.946, -9.996, 8.273], [3.822, -13.323, 8.321], [-1.915, -10.005, 8.285], [-5.791, -3.336, 10.537], [-1.915, -3.327, 10.538], [0.027, -6.674, 10.61], [-3.847, -6.688, 10.59], [-3.842, 0.002, 10.641], [1.964, -9.996, 10.641], [-0.07, -0.016, 10.722], [-1.923, -10.001, 10.676], [-3.855, -2.259, 11.318], [-5.744, -5.536, 11.342], [-1.921, -5.548, 11.266], [0.032, -8.888, 11.406], [-0.008, -2.284, 11.443], [-1.944, -12.251, 11.426], [1.862, -12.177, 11.552], [-3.817, -8.855, 11.506], [-4.14, -2.744, 13.654], [0.144, -2.664, 13.835], [1.399, -11.626, 13.863], [-3.549, -8.233, 13.823], [-2.124, -4.888, 13.894], [1.246, -8.591, 13.93], [-5.79, -0.375, 13.958], [1.577, -5.261, 14.06], [-1.657, -10.401, 14.164], [-2.034, -1.011, 14.588], [-3.89, -6.24, 15.797], [-1.079, -7.524, 15.992], [3.597, -11.927, 16.154], [-4.507, -3.306, 16.417], [0.614, -10.348, 16.277], [-7.252, -1.66, 16.505], [-0.745, -4.281, 16.804], [-0.641, -12.91, 16.838], [-4.546, -8.757, 17.022], [-1.969, -10.304, 18.495], [-2.039, -1.349, 18.385], [-5.864, -5.908, 18.272], [0.602, -8.581, 18.728], [-3.177, -13.174, 18.712], [-2.994, -4.112, 18.845], [1.738, -11.284, 19.06], [-5.922, -2.542, 19.243], [-2.122, -6.898, 19.03], [-4.474, -8.639, 20.808], [-0.646, -12.998, 20.59], [-0.621, -4.244, 20.765], [0.504, -6.953, 21.068], [-3.584, -11.423, 20.985], [-3.398, -2.371, 21.124], [-0.702, -9.626, 21.555], [-0.689, -0.859, 21.448], [-4.622, -5.237, 21.345]]}}, {"contact_face": "(101)", "contact_strains_percent": [4.0, -5.2], "area_angstrom2": 102.5, "formula": "Au20Pb35Si128", "electron_barrier_eV": 0.78, "hole_barrier_eV": 0.34, "interface_energy_J_per_m2": 0.64, "k_mesh": [4, 2, 1], "largest_force_eV_per_angstrom": 0.091, "relaxation_settled": true, "thickest_mixed_layer_angstrom": 0.0, "contact_atoms": 55, "contact_atoms_over_3.6_angstrom_from_the_semiconductors": 36, "structure_from_the_learned_potential": {"lattice_angstrom": [[-7.693, 0.0, 0.0], [3.846, -13.324, 0.0], [-0.861, 6.078, 39.602]], "species": ["Pb", "Pb", "Pb", "Au", "Au", "Pb", "Pb", "Pb", "Au", "Pb", "Pb", "Pb", "Pb", "Pb", "Au", "Pb", "Au", "Au", "Au", "Si", "Si", "Si", "Si", "Si", "Si", "Si", "Si", "Si", "Si", "Si", "Si", "Si", "Si", "Si", "Si", "Si", "Si", "Si", "Si", "Si", "Si", "Si", "Si", "Si", "Si", "Si", "Si", "Si", "Si", "Si", "Si", "Si", "Si", "Si", "Si", "Si", "Si", "Si", "Si", "Si", "Si", "Si", "Si", "Si", "Si", "Si", "Si", "Si", "Si", "Si", "Si", "Si", "Si", "Si", "Si", "Si", "Si", "Si", "Si", "Si", "Si", "Si", "Si", "Si", "Si", "Si", "Si", "Si", "Si", "Si", "Si", "Si", "Si", "Si", "Si", "Si", "Si", "Si", "Si", "Si", "Si", "Si", "Si", "Si", "Si", "Si", "Si", "Si", "Si", "Si", "Si", "Si", "Si", "Si", "Si", "Si", "Si", "Si", "Si", "Si", "Si", "Si", "Si", "Si", "Si", "Si", "Si", "Si", "Si", "Si", "Si", "Si", "Si", "Si", "Si", "Si", "Si", "Si", "Si", "Si", "Si", "Si", "Si", "Si", "Si", "Si", "Si", "Au", "Au", "Au", "Au", "Pb", "Pb", "Pb", "Pb", "Pb", "Au", "Pb", "Pb", "Pb", "Au", "Au", "Pb", "Pb", "Pb", "Pb", "Pb", "Pb", "Au", "Au", "Au", "Pb", "Pb", "Pb", "Pb", "Pb", "Pb", "Au", "Au", "Au", "Pb", "Pb", "Pb"], "cartesian_positions_angstrom": [[0.748, -6.776, -16.986], [-3.153, -2.203, -16.902], [-3.045, -11.298, -16.922], [-0.4, -4.14, -16.542], [-0.401, -12.825, -16.394], [-3.015, -5.674, -16.127], [1.204, -10.079, -16.169], [-7.212, -1.308, -15.96], [-3.549, -8.618, -15.873], [1.877, -12.887, -14.295], [-1.337, -7.777, -14.029], [-4.839, -3.946, -14.044], [-5.521, -7.287, -14.059], [-1.802, -2.794, -13.959], [-5.057, -1.063, -13.925], [-1.458, -11.509, -13.934], [0.062, -4.97, -13.892], [-4.121, -10.438, -13.798], [0.78, -9.772, -13.28], [-5.676, -1.13, -11.566], [-1.871, -1.115, -11.51], [0.011, -4.516, -11.5], [-3.857, -11.055, -11.464], [-3.869, -4.428, -11.447], [-1.929, -7.782, -11.355], [1.89, -7.812, -11.334], [-0.013, -11.07, -11.292], [-7.623, -0.002, -10.755], [-1.904, -3.35, -10.658], [-3.794, -0.025, -10.656], [-3.859, -6.649, -10.639], [-5.789, -3.329, -10.648], [-0.017, -6.674, -10.555], [-1.958, -9.985, -10.54], [1.947, -10.014, -10.513], [-7.663, -0.001, -8.339], [-3.822, -0.004, -8.276], [-1.914, -3.331, -8.28], [-5.78, -3.317, -8.276], [-3.848, -6.647, -8.264], [0.006, -6.658, -8.211], [-1.936, -9.998, -8.201], [1.933, -9.998, -8.173], [-3.842, -2.224, -7.481], [-0.001, -2.205, -7.478], [1.954, -12.238, -7.47], [-1.91, -12.231, -7.468], [-1.924, -5.544, -7.462], [-5.764, -5.534, -7.461], [-0.004, -8.884, -7.446], [-3.844, -8.861, -7.442], [-0.0, -2.221, -5.104], [1.923, -12.214, -5.104], [-0.0, -8.883, -5.104], [-3.846, -2.221, -5.104], [-1.923, -12.214, -5.104], [-3.846, -8.883, -5.104], [-5.77, -5.552, -5.104], [-1.923, -5.552, -5.104], [-5.77, -1.11, -4.318], [-3.846, -11.104, -4.318], [1.923, -7.773, -4.318], [-1.923, -1.11, -4.318], [-0.0, -11.104, -4.318], [-1.923, -7.773, -4.318], [-3.846, -4.442, -4.318], [-0.0, -4.442, -4.318], [-5.77, -1.11, -1.963], [-3.846, -11.104, -1.963], [1.923, -7.773, -1.963], [-1.923, -1.11, -1.963], [-0.0, -11.104, -1.963], [-1.923, -7.773, -1.963], [-3.846, -4.442, -1.963], [-0.0, -4.442, -1.963], [-3.846, 0.0, -1.178], [-1.923, -9.993, -1.178], [-3.846, -6.662, -1.178], [0.0, 0.0, -1.178], [1.923, -9.993, -1.178], [0.0, -6.662, -1.178], [-1.923, -3.331, -1.178], [-5.77, -3.331, -1.178], [-3.846, 0.0, 1.178], [-1.923, -9.993, 1.178], [-3.846, -6.662, 1.178], [0.0, 0.0, 1.178], [1.923, -9.993, 1.178], [0.0, -6.662, 1.178], [-1.923, -3.331, 1.178], [-5.77, -3.331, 1.178], [1.923, -12.214, 1.963], [0.0, -8.883, 1.963], [-1.923, -5.552, 1.963], [-1.923, -12.214, 1.963], [-3.846, -8.883, 1.963], [-5.77, -5.552, 1.963], [0.0, -2.221, 1.963], [-3.846, -2.221, 1.963], [1.923, -12.214, 4.318], [0.0, -8.883, 4.318], [-1.923, -5.552, 4.318], [-1.923, -12.214, 4.318], [-3.846, -8.883, 4.318], [-5.77, -5.552, 4.318], [0.0, -2.221, 4.318], [-3.846, -2.221, 4.318], [-3.846, -11.104, 5.104], [1.923, -7.773, 5.104], [-0.0, -4.442, 5.104], [0.0, -11.104, 5.104], [-1.923, -7.773, 5.104], [-3.846, -4.442, 5.104], [-5.77, -1.11, 5.104], [-1.923, -1.11, 5.104], [-3.851, -4.445, 7.454], [-5.773, -1.108, 7.458], [-0.007, -4.452, 7.461], [-1.913, -1.117, 7.456], [-1.932, -7.768, 7.454], [1.927, -7.801, 7.468], [-3.879, -11.098, 7.479], [-0.015, -11.086, 7.477], [-5.774, -3.335, 8.226], [0.01, -13.322, 8.205], [0.008, -6.682, 8.23], [-1.932, -3.336, 8.252], [-3.855, -6.664, 8.239], [-3.845, -13.322, 8.263], [-1.957, -9.98, 8.252], [1.9, -10.002, 8.352], [-5.768, -3.341, 10.581], [0.016, -13.324, 10.543], [0.006, -6.682, 10.58], [-1.942, -3.332, 10.622], [-3.862, -6.648, 10.601], [-3.848, -13.324, 10.64], [-1.992, -9.953, 10.616], [1.87, -10.001, 10.774], [0.003, -2.235, 11.355], [-1.902, -12.194, 11.314], [-3.871, -2.203, 11.385], [-5.781, -5.546, 11.417], [-1.91, -5.57, 11.363], [1.92, -12.28, 11.512], [-0.098, -8.873, 11.506], [-3.894, -8.824, 11.514], [-3.931, -7.783, 13.751], [-5.767, -5.594, 13.782], [2.008, -13.024, 13.816], [-0.795, -8.983, 13.829], [-0.746, -11.919, 13.797], [-1.025, -6.087, 13.912], [0.003, -2.912, 14.0], [-4.152, -1.888, 14.118], [-3.898, -10.639, 14.33], [-1.689, -1.462, 15.975], [-6.61, -0.138, 15.879], [1.428, -8.793, 15.743], [-2.87, -4.305, 15.778], [-1.478, -10.44, 16.287], [-5.259, -6.143, 16.386], [-2.664, -7.785, 16.481], [1.165, -12.108, 16.772], [-6.299, -3.451, 16.817], [-3.973, -10.555, 18.115], [-0.199, -6.202, 18.084], [-3.912, -1.63, 18.241], [-1.459, -12.303, 18.541], [-5.141, -7.859, 18.627], [-1.291, -3.397, 18.195], [-0.123, -9.503, 18.945], [-3.931, -5.076, 19.015], [-0.229, -0.644, 18.94], [1.162, -12.256, 20.386], [-2.575, -7.861, 20.518], [-6.516, -3.36, 20.256], [-5.29, -0.727, 21.019], [2.424, -9.502, 20.92], [-1.397, -5.062, 20.727], [-2.572, -11.241, 21.249], [1.218, -6.722, 21.252], [-2.631, -2.368, 21.283]]}, "structure_relaxed_in_r2scan": {"lattice_angstrom": [[-7.693, 0.0, 0.0], [3.846, -13.324, 0.0], [-0.904, 5.914, 39.675]], "species": ["Pb", "Pb", "Pb", "Au", "Au", "Pb", "Pb", "Pb", "Au", "Pb", "Pb", "Pb", "Pb", "Pb", "Au", "Pb", "Au", "Au", "Au", "Si", "Si", "Si", "Si", "Si", "Si", "Si", "Si", "Si", "Si", "Si", "Si", "Si", "Si", "Si", "Si", "Si", "Si", "Si", "Si", "Si", "Si", "Si", "Si", "Si", "Si", "Si", "Si", "Si", "Si", "Si", "Si", "Si", "Si", "Si", "Si", "Si", "Si", "Si", "Si", "Si", "Si", "Si", "Si", "Si", "Si", "Si", "Si", "Si", "Si", "Si", "Si", "Si", "Si", "Si", "Si", "Si", "Si", "Si", "Si", "Si", "Si", "Si", "Si", "Si", "Si", "Si", "Si", "Si", "Si", "Si", "Si", "Si", "Si", "Si", "Si", "Si", "Si", "Si", "Si", "Si", "Si", "Si", "Si", "Si", "Si", "Si", "Si", "Si", "Si", "Si", "Si", "Si", "Si", "Si", "Si", "Si", "Si", "Si", "Si", "Si", "Si", "Si", "Si", "Si", "Si", "Si", "Si", "Si", "Si", "Si", "Si", "Si", "Si", "Si", "Si", "Si", "Si", "Si", "Si", "Si", "Si", "Si", "Si", "Si", "Si", "Si", "Si", "Au", "Au", "Au", "Au", "Pb", "Pb", "Pb", "Pb", "Pb", "Au", "Pb", "Pb", "Pb", "Au", "Au", "Pb", "Pb", "Pb", "Pb", "Pb", "Pb", "Au", "Au", "Au", "Pb", "Pb", "Pb", "Pb", "Pb", "Pb", "Au", "Au", "Au", "Pb", "Pb", "Pb"], "cartesian_positions_angstrom": [[0.83, -6.598, -16.781], [-3.733, -1.961, -16.423], [-3.095, -11.184, -17.07], [-0.508, -4.071, -16.62], [-0.327, -12.45, -16.674], [-2.937, -5.698, -16.117], [1.141, -9.887, -16.357], [-7.222, -1.382, -16.152], [-3.604, -8.63, -15.891], [1.926, -12.782, -14.548], [-1.333, -7.8, -14.044], [-4.807, -4.222, -13.996], [-5.524, -7.592, -13.932], [-1.789, -2.691, -13.922], [-5.361, -1.418, -13.846], [-1.692, -11.915, -14.118], [0.031, -4.938, -13.897], [-4.126, -10.44, -13.795], [0.513, -10.196, -13.574], [-5.711, -1.148, -11.481], [-1.876, -1.139, -11.464], [0.027, -4.512, -11.497], [-3.854, -11.069, -11.469], [-3.839, -4.426, -11.384], [-1.909, -7.798, -11.359], [1.951, -7.781, -11.225], [0.022, -11.073, -11.35], [-7.64, 0.001, -10.732], [-1.877, -3.351, -10.622], [-3.808, -0.019, -10.678], [-3.803, -6.638, -10.588], [-5.779, -3.345, -10.61], [-0.006, -6.672, -10.565], [-1.934, -10.009, -10.582], [1.958, -10.013, -10.526], [-7.672, -0.001, -8.328], [-3.822, -0.002, -8.29], [-1.903, -3.34, -8.255], [-5.778, -3.33, -8.252], [-3.827, -6.651, -8.229], [0.013, -6.662, -8.216], [-1.922, -10.007, -8.23], [1.936, -9.999, -8.184], [-3.837, -2.222, -7.481], [0.005, -2.205, -7.47], [1.948, -12.235, -7.471], [-1.91, -12.233, -7.477], [-1.908, -5.546, -7.446], [-5.757, -5.545, -7.454], [-0.0, -8.886, -7.452], [-3.831, -8.874, -7.448], [0.0, -2.221, -5.104], [1.923, -12.214, -5.104], [0.0, -8.883, -5.104], [-3.846, -2.221, -5.104], [-1.923, -12.214, -5.104], [-3.846, -8.883, -5.104], [-5.77, -5.552, -5.104], [-1.923, -5.552, -5.104], [-5.77, -1.11, -4.318], [-3.846, -11.104, -4.318], [1.923, -7.773, -4.318], [-1.923, -1.11, -4.318], [0.0, -11.104, -4.318], [-1.923, -7.773, -4.318], [-3.846, -4.442, -4.318], [0.0, -4.442, -4.318], [-5.77, -1.11, -1.963], [-3.846, -11.104, -1.963], [1.923, -7.773, -1.963], [-1.923, -1.11, -1.963], [0.0, -11.104, -1.963], [-1.923, -7.773, -1.963], [-3.846, -4.442, -1.963], [0.0, -4.442, -1.963], [-3.846, 0.0, -1.178], [-1.923, -9.993, -1.178], [-3.846, -6.662, -1.178], [0.0, 0.0, -1.178], [1.923, -9.993, -1.178], [0.0, -6.662, -1.178], [-1.923, -3.331, -1.178], [-5.77, -3.331, -1.178], [-3.846, 0.0, 1.178], [-1.923, -9.993, 1.178], [-3.846, -6.662, 1.178], [0.0, 0.0, 1.178], [1.923, -9.993, 1.178], [0.0, -6.662, 1.178], [-1.923, -3.331, 1.178], [-5.77, -3.331, 1.178], [1.923, -12.214, 1.963], [0.0, -8.883, 1.963], [-1.923, -5.552, 1.963], [-1.923, -12.214, 1.963], [-3.846, -8.883, 1.963], [-5.77, -5.552, 1.963], [0.0, -2.221, 1.963], [-3.846, -2.221, 1.963], [1.923, -12.214, 4.318], [0.0, -8.883, 4.318], [-1.923, -5.552, 4.318], [-1.923, -12.214, 4.318], [-3.846, -8.883, 4.318], [-5.77, -5.552, 4.318], [0.0, -2.221, 4.318], [-3.846, -2.221, 4.318], [-3.846, -11.104, 5.104], [1.923, -7.773, 5.104], [0.0, -4.442, 5.104], [0.0, -11.104, 5.104], [-1.923, -7.773, 5.104], [-3.846, -4.442, 5.104], [-5.77, -1.11, 5.104], [-1.923, -1.11, 5.104], [-3.848, -4.445, 7.453], [-5.763, -1.116, 7.462], [0.002, -4.451, 7.459], [-1.904, -1.116, 7.46], [-1.921, -7.77, 7.456], [1.936, -7.8, 7.467], [-3.869, -11.098, 7.479], [-0.003, -11.09, 7.474], [-5.77, -3.339, 8.243], [0.015, -13.324, 8.213], [0.021, -6.678, 8.226], [-1.925, -3.34, 8.238], [-3.844, -6.66, 8.241], [-3.829, -13.319, 8.258], [-1.943, -9.984, 8.248], [1.908, -10.001, 8.344], [-5.76, -3.354, 10.606], [0.024, -13.335, 10.556], [0.007, -6.674, 10.571], [-1.927, -3.346, 10.598], [-3.857, -6.652, 10.605], [-3.844, -13.305, 10.634], [-1.95, -9.958, 10.61], [1.88, -10.007, 10.76], [0.004, -2.219, 11.305], [-1.889, -12.192, 11.322], [-3.849, -2.221, 11.367], [-5.781, -5.559, 11.431], [-1.91, -5.571, 11.363], [1.921, -12.274, 11.504], [-0.067, -8.858, 11.493], [-3.869, -8.85, 11.453], [-3.945, -7.869, 13.697], [-5.681, -5.612, 13.794], [2.034, -13.1, 13.786], [-0.76, -8.983, 13.809], [-0.716, -11.913, 13.812], [-0.936, -6.048, 13.895], [-0.25, -2.762, 13.958], [-4.024, -1.936, 14.105], [-3.946, -10.72, 14.227], [-1.583, -1.292, 16.114], [-6.502, -0.159, 15.998], [1.484, -8.711, 15.694], [-2.837, -4.291, 15.859], [-1.639, -10.398, 16.184], [-5.226, -6.097, 16.417], [-2.622, -7.721, 16.383], [1.092, -12.062, 16.767], [-6.293, -3.412, 16.628], [-4.024, -10.482, 18.127], [-0.223, -6.156, 18.075], [-4.043, -1.565, 18.334], [-1.498, -12.169, 18.48], [-5.106, -7.801, 18.631], [-1.29, -3.276, 18.194], [-0.098, -9.472, 18.854], [-3.974, -5.015, 19.015], [-0.359, -0.561, 18.949], [0.976, -12.236, 20.428], [-2.571, -7.885, 20.456], [-6.546, -3.304, 20.244], [-5.332, -0.793, 21.154], [2.402, -9.645, 20.863], [-1.416, -5.025, 20.554], [-2.489, -11.315, 21.196], [1.186, -6.91, 21.207], [-2.64, -2.391, 21.356]]}}], "notes_on_the_results": {"notes": ["the search could add or remove atoms at the chemical potentials given, as if from a reservoir, and the interface energy includes what that gained; had the two crystals been their only source, with pure elements left over, the same cells would give 0.65 J/m², or less if those elements reacted in turn"]}, "run_times": ["structure search with the learned potential PET-MAD, 5 runs (172 to 224 atoms): 463 to 1,213 s each on 16 vCPUs (AMD EPYC, Intel Xeon).", "r²SCAN relaxation in our DFT code, 3 runs (172 to 224 atoms): 240 to 539 s each on 16 vCPUs (AMD EPYC, Intel Xeon).", "r²SCAN single point in our DFT code (172 atoms): 1,494 s on 16 vCPUs (AMD EPYC).", "r²SCAN single point in our DFT code (224 atoms): 349 s on 60 vCPUs (AMD EPYC).", "r²SCAN single point in our DFT code (184 atoms): 202 s on 16 vCPUs (Intel Xeon).", "structure search with the learned potential PET-MAD (183 atoms): 1,159 s on 16 vCPUs (AMD EPYC).", "r²SCAN relaxation of a contact's cell in our DFT code (183 atoms): 372 s on 16 vCPUs (AMD EPYC).", "r²SCAN single point of a contact's cell in our DFT code (183 atoms): 65 s on 32 vCPUs (Intel Xeon).", "r²SCAN single point of the bulk semiconductor in our DFT code (2 atoms): 6 s on 16 vCPUs (AMD EPYC).", "r²SCAN single points of the bulk references in our DFT code (2 atoms): 4 s on 16 vCPUs (AMD EPYC).", "r²SCAN single points of the bulk references in our DFT code, 3 runs (1 to 6 atoms): 4 to 10 s each on 8 vCPUs (AMD EPYC, Intel Xeon)."]}